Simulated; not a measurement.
{"formula": "WNiRh6", "space_group": "C2/m", "property": "magnetic ordering temperature, exchange couplings and magnons", "method": {"name": "r²SCAN linear response, with a classical Monte Carlo", "program": "The DFT code and UppASD 6.0.2"}, "notes": ["The spins are turned slightly, with all the electrons free to relax, and the energy is mapped on E = −Σ J e·e over pairs of unit vectors, so a positive J favours parallel spins.", "The Curie–Weiss temperature is much rougher than an ordering temperature, and can have the wrong sign where couplings compete.", "A coupling's neighbours are the number of such pairs that an atom of its first site has, on average.", "The values leave out spin–orbit coupling."], "caution": "Some of these results are doubtful; see the notes after them.", "values": {"curie_temperature_K": 65, "mean_field_temperature_K": 79, "curie_weiss_temperature_K": 79, "model_keeps_the_order": true, "magnon_bandwidth_meV": 76, "spin_wave_stiffness_meV_Å2": 316, "exchange_stiffness_pJ_per_m": 0.92, "mean_spins_with_what_they_induce_μB": {"Ni": 0.8}, "chief_couplings": [{"pair": "Ni–Ni", "distance_Å": 3.8, "neighbours": 2, "J_meV": 3.45}, {"pair": "Ni–Ni", "distance_Å": 4.64, "neighbours": 4, "J_meV": 1.15}, {"pair": "Ni–Ni", "distance_Å": 7.09, "neighbours": 4, "J_meV": 0.4}, {"pair": "Ni–Ni", "distance_Å": 7.09, "neighbours": 4, "J_meV": 0.19}, {"pair": "Ni–Ni", "distance_Å": 7.59, "neighbours": 2, "J_meV": 0.83}, {"pair": "Ni–Ni", "distance_Å": 7.59, "neighbours": 2, "J_meV": 0.43}, {"pair": "Ni–Ni", "distance_Å": 8.49, "neighbours": 4, "J_meV": 0.26}, {"pair": "Ni–Ni", "distance_Å": 10.74, "neighbours": 4, "J_meV": 0.76}]}, "structure": {"cell": {"a": 8.459, "b": 3.797, "c": 7.589, "beta": 116.69}, "sites": [["W", "2a", 0, 0, 0], ["Ni", "2c", 0, 0, 0.5], ["Rh", "4i", 0.2502, 0, 0.8743], ["Rh", "4i", 0.2509, 0, 0.3761], ["Rh", "4i", 0.4987, 0, 0.7509]], "relaxed_in": "r²SCAN", "starting_structure": "a calculated one from the Alexandria database"}, "ground_state": {"method": "r²SCAN", "program": "dft", "energy_above_hull_meV_per_atom": 62, "magnetic_order": "ferromagnetic"}, "notes_on_the_results": {"notes": ["In this calculation it is a metal.", "All of one atom's couplings add up to: Ni +20.5 meV. The model fades them out between 12 and 24 Å, and each sum is of the faded ones, though the chief couplings are given whole.", "In the model this order is stable against every small turn, so no spiral, canting or other order lies lower.", "Moments this small change their size as they turn, which the model leaves out, so the temperatures may be wrong by a factor of two or more.", "The magnons are from linear spin-wave theory without anisotropy. Their stiffness is the geometric mean of three principal values that run from 180 to 460 meV Å². The higher magnons would be broadened by the electrons' spin flips. The model holds these small moments at a fixed size, so its magnons may be far off.", "The response is on a k-mesh of 882 points, with a smearing of 0.1 eV.", "A metal's distant couplings converge slowly. In our test on 142 metals of up to 16 atoms, by the force theorem, a k-mesh 1.5 times as fine, with the couplings faded out by 36 Å, changed the mean-field temperature by a median 1%. It changed those stiffnesses and magnon speeds that we would give as values by a median 3%, and one in ten by over 14%, and it reversed the order's stability against small turns in 9 of the metals.", "The remaining notes are on the crystal's structure and ground state.", "DFT often gives a metal weak moments that the real one lacks, so this one's may not be real."]}, "run_times": {"this_property": ["r²SCAN single point (8 atoms, 144 k-points, spin-polarised, light settings): 13 s on 4 vCPUs (Intel Xeon).", "r²SCAN single point with exchange couplings (8 atoms, 882 k-points, spin-polarised): 3.1 min on 16 vCPUs (Intel Xeon).", "UppASD, classical Heisenberg Monte Carlo temperature scan with the model's ground state and spin waves (1 spin and 266 couplings per cell, supercells of some thousands of spins): 4.1 min on 2 vCPUs (AMD EPYC).", "Together these used 58 vCPU-minutes."]}}